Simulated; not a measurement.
{"formula": "TaNbFe2", "space_group": "P4/mmm", "property": "electric field gradients and quadrupole couplings", "method": {"name": "r²SCAN", "program": "dft", "known_error": "In our tests on 74 crystals, none a known magnet or with a U, 83 quadrupole couplings lay typically 10% from the measured ones, but small ones can be far off, and in four salts with nearly degenerate d orbitals Fe's Mössbauer splittings were mostly 1.6 to 3 times too large."}, "notes": ["The gradients are for atoms at rest. Vzz is the tensor's principal value of largest size. A coupling is the size of eQVzz/h, for the isotope's tabulated quadrupole moment Q (Stone, IAEA, INDC(NDS)-0833, 2021).", "Spin–orbit coupling is left out, which can move the gradients at and beside Ta. In our tests it moved some heavy elements' by next to nothing, and Bi's in Bi₂Se₃ by over half.", "The gradients are those of the magnetic state, whose order, uneven filling of the orbitals or slight distortion can give a site a gradient or an asymmetry that the structure's symmetry forbids. Where it makes a site's atoms differ, the largest is given. An NQR line leaves out the hyperfine field of that order, which would split it.", "The remaining notes are on the crystal's structure and ground state.", "r²SCAN puts the magnetic metals Cr, Fe and Co too low in energy beside many of their compounds, so one that has been made can seem unstable, most of all where that element is among its competing phases.", "r²SCAN can give a metal moments that are too large, or that the real one lacks, and can choose the wrong order."], "caution": "Some of these results are doubtful; see the notes after them.", "values": {"sites": {"Ta": {"Vzz_1e21_V_per_m2": 0.52, "asymmetry": 0.0, "isotope": "181Ta", "quadrupole_coupling_size_MHz": 40.0, "highest_NQR_line_MHz": 8.57}, "Nb": {"Vzz_1e21_V_per_m2": -0.21, "asymmetry": 0.0, "Vzz_axis": "along c", "isotope": "93Nb", "quadrupole_coupling_size_MHz": 1.66, "highest_NQR_line_MHz": 0.276}, "Fe": {"Vzz_1e21_V_per_m2": 0.05, "asymmetry": 0.0}}}, "structure": {"cell": {"a": 3.068, "c": 6.147}, "sites": [["Ta", "1a", 0, 0, 0], ["Nb", "1b", 0, 0, 0.5], ["Fe", "2h", 0.5, 0.5, 0.2473]], "relaxed_in": "r²SCAN", "starting_structure": "a calculated one from the Alexandria database"}, "ground_state": {"method": "r²SCAN", "program": "dft", "energy_above_hull_meV_per_atom": 71, "magnetic_order": "ferromagnetic"}, "notes_on_the_results": {"notes": ["By Löwdin's projections, Nb's d orbitals hold 4.39 electrons, and dxy + dx²−y² − (dxz + dyz)/2 − dz² is +0.01, with z along the axis of Vzz. These counts move charge from anions to cations, so they compare only between sites with like neighbours, and to about 0.03 electron. A positive imbalance makes Vzz more positive, but uneven p orbitals, which aren't counted, often outweigh it.", "At Ta and Fe, a coarser mesh of k-points may change the gradient by up to a quarter, or by 0.04 × 10²¹ V/m² where it is small."]}, "run_times": {"this_property": ["r²SCAN single point with electric field gradients, 2 runs (4 atoms, spin-polarised): 56 s (6,498 k-points) and 67 s (16,848 k-points) on 16 vCPUs.", "r²SCAN single point (4 atoms, 3,888 k-points, spin-polarised): 1.8 min on 4 vCPUs (Intel Xeon).", "Together these used 40 vCPU-minutes."]}}